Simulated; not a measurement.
{"formula": "FeIr2Pt", "space_group": "I-4m2", "property": "optical response and colour of a metal", "method": {"name": "r²SCAN", "program": "dft", "known_error": "In our tests on 21 metals, its reflectance near 633 nm missed the measured one by 4 percentage points in the median, but by 19 to 28 in copper, TiN and AuAl₂, and in an earlier test by 38 in VN."}, "notes": ["The spectrum is that of independent particles, without local fields or spin–orbit coupling. The free electrons' damping isn't calculated, but taken as 0.1 eV. The transitions between bands are smeared by 0.1 eV, and their lifetimes, which would smooth peaks and dips, are left out.", "A reflectance is a flat surface's at normal incidence, and the colour is that of its mirror reflection in daylight. They and ε are means over polarisations. The film is free-standing and has that mean ε, and the sunlight is AM1.5G. The sphere is far smaller than the wavelength, and a value for a range is a mean over photon energy. The dip is the lowest clear local minimum from 390 to 750 nm, and its place is only rough.", "These are the figures of the magnetic order that is given, and can change much with that order. The plasma energy and colour can be far off if the moments are false.", "The lowest plasmon is taken as the first energy at which ε₁ rises through zero with an ε₂ under 2, or under 5 if that zero is sharp.", "The remaining notes are on the crystal's structure and ground state.", "r²SCAN puts the magnetic metals Cr, Fe and Co too low in energy beside many of their compounds, so one that has been made can seem unstable, most of all where that element is among its competing phases.", "r²SCAN can give a metal moments that are too large, or that the real one lacks, and can choose the wrong order."], "values": {"unscreened_plasma_energy_of_free_electrons_eV": 4.19, "least_unscreened_plasma_energy_over_polarisations_eV": 4.05, "polarisation_of_plasmon_and_onset": "none, as they are those of the mean ε", "lowest_plasmon_eV": null, "interband_onset_eV": null, "reflectance_percent": {"450 nm": 70, "550 nm": 68, "633 nm": 67, "650 nm": 66}, "permittivity_at_633_nm": {"ε1": -1.0, "ε2": 46}, "dip_in_reflectance": {"wavelength_nm": 700, "reflectance_percent": 65}, "interband_ε2": {"0.5 eV": 101, "0.75 eV": 77, "1 eV": 63, "1.25 eV": 50, "1.5 eV": 48, "2 eV": 45, "3 eV": 22, "5 eV": 7.2}, "plasmonic_quality_−ε1/ε2_at_633_nm": 0.02, "colour_CIELAB": {"L*": 86, "a*": -1, "b*": -1, "C*": 2}, "sunlight_absorbed_by_an_opaque_piece_percent": 32, "daylight_through_a_10_nm_film_percent": 9, "width_of_hyperbolic_range_eV": 0.0, "absorption_of_a_small_sphere_in_water_um2_per_um3": {"400 to 700 nm": 7.4, "700 to 1350 nm": 2.8}, "mean_interband_ε2_from_800_to_2500_nm": 65}, "structure": {"cell": {"a": 3.837, "c": 7.642}, "sites": [["Fe", "2a", 0, 0, 0], ["Ir", "2b", 0, 0, 0.5], ["Ir", "2c", 0, 0.5, 0.25], ["Pt", "2d", 0, 0.5, 0.75]], "relaxed_in": "r²SCAN", "starting_structure": "a calculated one from the Alexandria database"}, "ground_state": {"method": "r²SCAN", "program": "dft", "energy_above_hull_meV_per_atom": 73, "magnetic_order": "ferromagnetic"}, "notes_on_the_results": {"notes": ["The free electrons' plasma energy is 4.19 eV (4.3 across c and 4.0 along c). The mean ε₁ first rises through zero at 1.20 eV, but with an ε₂ of 53 that is too damped to count as a plasmon. The mean ε has no plasmon up to 24 eV.", "The mean ε₂ of the transitions between bands is already over 1 at 0.3 eV, the lowest energy that is looked at, so no onset is given.", "At 633 nm, by axis, ε is −3.4 + 45i across c and 3.8 + 49i along c.", "The absorption of a small sphere of it in water has no strong, clear peak between 0.5 and 5 eV, but rises to 63 μm² per μm³ by 5 eV. The sphere's plasmon needs ε₁ near −3.5 and a small ε₂.", "From 0.67 eV to 1.27 eV, ε₁ is negative for one polarisation and positive for another, and that is the widest of several such stretches. But to count as hyperbolic it has to be larger in size than ε₂ in both, and no such range is 0.05 eV wide. Within that stretch it comes nearest at 0.89 eV, where ε is −6.1 + 74i across c and 5.2 + 63i along c."]}, "run_times": {"this_property": ["r²SCAN single point with independent-particle optics (4 atoms, 4,800 k-points, 76 bands, k·p interpolation between the k-points, spin-polarised): 8.6 min on 4 vCPUs (Intel Xeon)."]}}